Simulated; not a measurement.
{"formula": "HoPO4", "space_group": "I4_1/amd", "property": "the elastic constants, and the bulk, shear and Young's moduli", "method": {"name": "small strains, starting from the crystal as relaxed in revPBE+D3", "program": "our DFT code", "run_in": "revPBE+D3", "as_run": ["Our DFT code strained the relaxed crystal, in revPBE+D3."], "in_general": "The cell is strained slightly along each independent direction, its atoms are relaxed, and the elastic constants are read from the stresses, in the ground state's own method and magnetic order. The moduli are Hill's means for a dense polycrystal at 0 K. They say how a perfect crystal gives at first, and nothing of when it yields or breaks. Our DFT code, VASP or ABINIT gives the forces and stresses, and our own scripts fit the constants to them. Outside our DFT code they also relax the atoms, and they correct VASP's stress for its cutoff.", "caveats": ["Our PAW files hold the 4f electrons of Ho in the core, as those of a trivalent ion, so its 4f moments and levels are left out unless a method treats that shell by name."]}, "notes": ["Our DFT code strained the relaxed crystal, in revPBE+D3."], "caution": "Some of these results are doubtful; see the notes after them.", "values": {"bulk_modulus_in_GPa": 148, "shear_modulus_in_GPa": 65, "Young's_modulus_in_GPa": 170}, "structure": {"origin_choice": 2, "cell": {"a": 6.881, "c": 6.03}, "sites": [["Ho", "4a", 0, 0.75, 0.125], ["P", "4b", 0, 0.25, 0.375], ["O", "16h", 0, 0.0737, 0.2142]], "relaxed_in": "revPBE+D3", "starting_structure": "a measured one from the Crystallography Open Database"}, "notes_on_the_results": {"notes": ["Elastic constants in GPa (atoms relaxed under strains of about 1%, x along a and y in the plane of a and b): C₁₁ = 282, C₁₂ = 28.2, C₁₃ = 96.8, C₃₃ = 357, C₄₄ = 76.3, C₆₆ = 17.2.", "A polycrystal, by Hill's mean: bulk modulus 148 GPa, shear modulus 64.9 GPa, Young's modulus 170 GPa, Poisson's ratio 0.31. The crystal is so anisotropic that the mean is only a rough guide, since Reuss's and Voigt's bounds put the shear modulus between 49.0 and 80.7 GPa."]}, "run_times": {"this_calculation": ["Our DFT code, revPBE+D3 relaxation in a fixed cell for the elastic constants, 4 runs (12 atoms, 5×5×5 k-mesh): from 23 s (4 steps) to 66 s (6 steps) on 4 vCPUs (Intel Xeon), summing to 2.9 min."]}}